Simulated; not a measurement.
{"formula": "Sr2MgRh4Ga3", "space_group": "P-4m2", "property": "electric field gradients and quadrupole couplings", "method": {"name": "r²SCAN", "program": "dft", "known_error": "In our tests on 74 crystals, 83 quadrupole couplings of various elements lay typically 10% from the measured ones, and within 25% four times in five, though small ones can be far off."}, "notes": ["The gradients are for atoms at rest. Vzz is the tensor's principal value of largest size. A coupling is the size of eQVzz/h, for the isotope's tabulated quadrupole moment Q (Stone, IAEA, INDC(NDS)-0833, 2021). A site's number counts its element's sites in the structure's order."], "caution": "Some of these results are doubtful; see the notes after them.", "structure": {"cell": {"a": 4.34, "c": 10.234}, "sites": [["Sr", "2g", 0, 0.5, 0.262], ["Mg", "1a", 0, 0, 0], ["Rh", "1c", 0.5, 0.5, 0.5], ["Rh", "1d", 0, 0, 0.5], ["Rh", "2g", 0, 0.5, 0.8668], ["Ga", "1b", 0.5, 0.5, 0], ["Ga", "2g", 0, 0.5, 0.6183]], "relaxed_in": "r²SCAN", "starting_structure": "a calculated one from the Alexandria database"}, "values": {"sites": {"Sr": {"Vzz_1e21_V_per_m2": 0.34, "asymmetry": 0.59, "isotope": "87Sr", "quadrupole_coupling_size_MHz": 2.49, "highest_NQR_line_MHz": 0.404}, "Mg": {"Vzz_1e21_V_per_m2": 0.46, "asymmetry": 0.0, "isotope": "25Mg", "quadrupole_coupling_size_MHz": 2.19, "highest_NQR_line_MHz": 0.658}, "Rh1": {"Vzz_1e21_V_per_m2": 7.3, "asymmetry": 0.0}, "Rh2": {"Vzz_1e21_V_per_m2": 7.21, "asymmetry": 0.0}, "Rh3": {"Vzz_1e21_V_per_m2": -3.42, "asymmetry": 0.28}, "Ga1": {"Vzz_1e21_V_per_m2": 0.44, "asymmetry": 0.0, "Vzz_axis": "along c", "isotope": "69Ga", "quadrupole_coupling_size_MHz": 1.84, "highest_NQR_line_MHz": 0.918}, "Ga2": {"Vzz_1e21_V_per_m2": -2.11, "asymmetry": 0.0, "Vzz_axis": "along c (towards a neighbouring Rh)", "isotope": "69Ga", "quadrupole_coupling_size_MHz": 8.74, "highest_NQR_line_MHz": 4.37}}}, "ground_state": {"method": "r²SCAN", "program": "dft", "energy_above_hull_meV_per_atom": 50, "magnetic_order": "none"}, "notes_on_the_results": {"notes": ["At Ga1, a coarser mesh of k-points changes the gradient by 5%.", "By Löwdin's projections, Ga1's p orbital along the axis of Vzz holds 0.74 electrons, and the two across it 0.78 each on average; Ga2's p orbital along the axis of Vzz holds 0.77 electrons, and the two across it 0.70 each on average. These counts move charge from anions to cations, so they compare only between sites with like neighbours, and to about 0.03 electron. In our tests an imbalance of under 0.2 electron followed the gradient poorly.", "At Sr, Mg, Rh1, Rh2 and Rh3, a coarser mesh of k-points may change the gradient by up to a quarter, or by 0.04 × 10²¹ V/m² where it is small."]}, "run_times": {"this_property": ["r²SCAN single point with electric field gradients (10 atoms, 2,048 k-points): 28 s on 16 vCPUs (AMD EPYC).", "r²SCAN single point with electric field gradients (10 atoms, 968 k-points): 47 s on 4 vCPUs (AMD EPYC).", "r²SCAN single point (10 atoms, 486 k-points): 51 s on 4 vCPUs (AMD EPYC).", "Together these used 14 vCPU-minutes."]}}